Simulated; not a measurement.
{"formula": "Pd5Cd", "space_group": "Cmmm", "property": "plasma frequency and Fermi velocity", "method": {"name": "r²SCAN", "program": "The DFT code and BoltzTraP2 26.3.1", "known_error": "In our tests on 28 metals, its plasma frequencies missed the measured ones by 13% in the median and were mostly too high, most of all in the magnets Fe and FeSn, at 1.7 and 2.6 times the measured."}, "notes": ["BoltzTraP2 interpolated the bands from 2412 irreducible k-points. The sums over the Fermi surface are at 300 K, without spin–orbit coupling. The plasma frequency is Drude's, unscreened. All electrons are taken to have one mean free path λ, which isn't calculated. Correlations that make electrons heavier are left out."], "values": {"plasma_frequency_eV": 4.83, "rms_fermi_velocity_1e5_m_per_s": 3.59, "resistivity_times_mean_free_path_1e-16_ohm_m2": 10.2, "lowest_plasma_frequency_eV": 4.12, "highest_plasma_frequency_eV": 5.44, "resistivity_times_mean_free_path_along_best_axis_1e-16_ohm_m2": 8.01, "resistivity_times_mean_free_path_along_worst_axis_1e-16_ohm_m2": 13.4}, "structure": {"cell": {"a": 3.891, "b": 12.005, "c": 3.988}, "sites": [["Pd", "2a", 0, 0, 0], ["Pd", "4i", 0, 0.3316, 0], ["Pd", "4j", 0, 0.1683, 0.5], ["Cd", "2c", 0.5, 0, 0.5]], "relaxed_in": "r²SCAN", "starting_structure": "a calculated one from the Alexandria database"}, "ground_state": {"method": "r²SCAN", "program": "dft", "energy_above_hull_meV_per_atom": 0, "magnetic_order": "none"}, "notes_on_the_results": {"notes": ["The plasma frequency is 5.44 eV along a, 4.85 along c and 4.12 along b, with a root mean square of 4.83. On their own k-mesh, these sums have 1.07 states per eV and atom at the Fermi level.", "The resistivity times λ is 8.01 × 10⁻¹⁶ Ω m² along a, 10.5 along c and 13.4 along b, with a harmonic mean of 10.2."]}, "run_times": {"this_property": ["r²SCAN single point with band energies, 4 runs (6 atoms, 480 k-points): from 25 s (bands at 149 k-points) to 48 s (bands at 320 k-points) on 4 vCPUs (Intel Xeon), summing to 2.5 min.", "r²SCAN single point with band energies, 4 runs (6 atoms, 480 k-points): from 8 s (bands at 342 k-points) to 17 s (bands at 1,206 k-points) on 16 vCPUs (Intel Xeon), summing to 54 s.", "BoltzTraP2, band interpolation and Boltzmann transport, 4 runs (6 atoms, 7 bands): from 11 s (342 irreducible k-points) to 46 s (2,412 irreducible k-points) on 4 vCPUs (AMD EPYC), summing to 84 s.", "Together these used 30 vCPU-minutes."]}}